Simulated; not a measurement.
{"material": "amorphous SiO₂/largely crystalline HfO₂ with an oxide layer of 75% Al and 25% Sc", "family": "dipole layers between amorphous silica and largely crystalline hafnia", "design": {"dopant": "Sc", "codopant": "Al", "share": 75}, "added_cations_1e14_per_cm2": {"Al": 5.44, "Sc": 1.81}, "method": "Learned potentials made this structure. NEP89 quenched the two films, and PET-MAD relaxed them, and then, with every mass set to 25 u, melted the middle of the stack at 5000 K, held it at 3200 K for 4.5 ps, cooled it to 1400 K in 9 ps and then to 100 K, and relaxed it. r²SCAN at 500 eV (PAW, Γ point, dipole correction) then relaxed it for up to 12 steps, towards 0.12 eV/Å. Atoms tagged 0 stayed where the potentials put them, and those tagged 2 moved as one body. The undoped stacks' and crystalline oxides' values were calculated beforehand in the DFT code, with the same PAW files. A threshold shift is the vacuum step of a blank, which is the same stack with a layer of HfO₂, less this stack's.", "check_against_measurements": "This method missed its check: for six elements, differences between mean shifts were 0.32 V off, where 0.25 was allowed and predicting no change gives 0.44. That supports a large change's direction, and not its size. The other quantities are unchecked. Measured with Al alone, in other stacks: +40 mV for each 10¹⁴/cm² (Suarez-Segovia et al., IEEE Electron Device Letters), and +0.12 V for 0.56 nm of its oxide (Zheng et al., IEEE Transactions on Electron Devices, 2022). Measured with Sc alone, in other stacks: −0.05 V for a whole film of its oxide, with fixed charge taken out (Adachi et al., ECS Transactions 11(4), 157, 2007).", "limits": "There is no silicon channel, gate metal or fixed charge, and the layer was put at the interface by hand. The potentials have no explicit long-range electrostatics. PET-MAD's energies favour large dipoles more than r²SCAN's do, so it probably exaggerates differences between layers. The slab's free faces can set its gap. The melt's height is fixed by an assumed volume for each oxide, which the added thickness mostly repeats.", "note": "This is one small glass. Its step scatters from glass to glass by 0.6 to 1.2 V, depending on the layer, so only the mean of many is a prediction. A state's shares are as the DFT code divides it among the atoms, and another division would give other shares.", "zero_of_the_shifts": "The blank only adds HfO₂ to HfO₂, which should shift nothing, yet its vacuum step lies 0.26 ± 0.05 V from that of the stack with no layer, for an unknown cause. So the zero of these shifts is unsure by about that much, and those from the blank were mostly more negative than the measured ones.", "threshold_shift_of_all_cells_V": {"mean": 0.098, "standard_error": 0.076, "cells": 128, "mean_from_the_stack_with_no_layer": 0.363}, "r2SCAN": {"vacuum_step_hafnia_less_silica_eV": -0.856, "slab_gap_eV": 3.98, "highest_filled_state_shares": {"Si": 0.0, "O": 0.95, "Hf": 0.04, "Al": 0.0, "Sc": 0.0}, "lowest_empty_state_shares": {"Si": 0.0, "O": 0.38, "Hf": 0.62, "Al": 0.0, "Sc": 0.0}, "threshold_shift_V": -1.286, "largest_force_left_eV_per_angstrom": 0.375, "dopants": {"Al": {"effective_coordination_number": 4.12, "oxygen_bond_angstrom": 1.812, "share_of_its_oxygens_on_Si": 0.5, "share_of_its_oxygens_on_Hf": 0.67}, "Sc": {"effective_coordination_number": 4.01, "oxygen_bond_angstrom": 2.006, "share_of_its_oxygens_on_Si": 0.78, "share_of_its_oxygens_on_Hf": 0.33}}, "Si_O_Si_bridges": 35, "oxygens_on_one_Si": 26, "O_O_bonds": 0}, "structure_from_the_learned_potentials": {"cell_angstrom": [10.5, 10.5, 29.0], "elements": "Si Si O O O Si O Si Si O O Si O O Si O O O O O O Si O O Si Si Si Si O O O Si O O O O Si O Si O O O O O Si O O O Si O O Si O Si O O Si O O O Si O Si O O O O O Si O Si O Hf O Hf O O O O O O O O O Hf Hf Hf Hf O O O O O O O Hf Hf Hf O O O O O Hf Hf O O O O Hf O Hf O O O Hf O Hf Hf O Hf O O Hf O O O O Hf Hf Hf O Hf O O O O O Hf O Hf O O O Al Al O O O O O O Al Al O O Sc O O Al O Sc O Al", "tags": "11010011101110000100101101000010011000100000001101111100010111110011101111111111112121212122211211222122222122221212212212121221212111212111122211111111111111111111", "positions_angstrom": [[2.156, 6.772, 11.689], [5.687, 7.492, 9.785], [6.332, 1.3, 5.452], [6.209, 3.198, 13.488], [5.314, 8.679, 8.659], [4.929, 1.329, 6.306], [5.288, 2.097, 11.216], [8.189, 3.961, 10.861], [3.495, 0.464, 14.059], [9.841, 3.925, 7.179], [7.732, 2.447, 11.352], [10.403, 3.073, 12.667], [2.092, 5.716, 10.359], [1.359, 10.039, 5.698], [8.41, 9.022, 7.646], [3.289, 8.158, 5.879], [5.456, 6.79, 6.675], [3.226, 6.073, 12.694], [3.045, 9.826, 7.892], [9.927, 9.384, 7.217], [4.515, 6.453, 10.19], [8.284, 3.799, 7.641], [2.903, 2.22, 10.195], [0.755, 5.224, 18.646], [10.483, 0.13, 6.344], [0.876, 8.785, 16.518], [7.74, 1.018, 6.226], [6.879, 6.454, 7.37], [4.402, 2.863, 6.386], [0.426, 1.409, 7.214], [3.451, 0.932, 12.523], [3.821, 6.833, 6.658], [3.861, 0.31, 5.615], [6.891, 0.666, 12.945], [6.129, 8.619, 14.741], [8.003, 7.577, 7.041], [0.567, 2.962, 7.605], [3.082, 6.84, 8.136], [1.293, 1.901, 10.228], [7.867, 2.301, 7.213], [8.279, 9.181, 9.238], [9.19, 0.723, 5.473], [6.716, 6.516, 8.989], [3.444, 5.372, 6.031], [4.472, 10.071, 8.665], [1.948, 3.514, 7.031], [6.233, 6.908, 17.581], [4.136, 10.437, 10.179], [2.856, 9.693, 6.261], [9.45, 9.902, 11.607], [7.205, 5.092, 11.389], [3.359, 5.756, 9.346], [6.227, 7.967, 11.194], [6.724, 10.154, 14.4], [8.104, 3.951, 9.232], [0.556, 2.949, 9.223], [3.469, 4.04, 6.981], [0.16, 9.991, 17.324], [7.447, 10.14, 7.008], [7.2, 0.474, 15.756], [6.457, 2.183, 12.31], [3.071, 9.426, 14.089], [4.138, 1.668, 19.867], [2.735, 2.442, 19.929], [3.98, 4.497, 8.486], [5.157, 0.792, 7.839], [2.457, 8.232, 11.115], [8.641, 7.547, 11.737], [3.916, 1.309, 11.048], [7.414, 4.981, 6.945], [9.137, 8.669, 10.568], [10.462, 8.069, 9.906], [7.331, 8.251, 18.608], [4.796, 9.382, 17.077], [7.714, 1.645, 19.351], [6.169, 4.915, 19.34], [7.044, 10.384, 18.319], [9.245, 2.928, 19.822], [2.826, 6.706, 15.612], [2.707, 1.504, 14.988], [8.944, 1.966, 17.374], [9.475, 1.94, 13.388], [2.386, 9.494, 23.54], [5.801, 8.07, 19.925], [2.384, 2.81, 22.014], [2.134, 5.357, 14.185], [5.883, 8.058, 22.02], [8.768, 0.02, 17.067], [4.134, 6.655, 21.534], [9.251, 0.21, 19.312], [9.385, 9.49, 23.544], [7.633, 9.177, 21.727], [2.383, 1.434, 23.486], [6.62, 2.358, 17.757], [4.26, 0.535, 18.73], [4.136, 0.144, 23.111], [9.802, 8.004, 13.51], [10.089, 3.511, 18.084], [2.384, 6.684, 23.489], [0.634, 9.177, 21.724], [0.637, 6.656, 21.533], [9.031, 7.534, 19.325], [0.634, 3.927, 21.721], [5.884, 2.81, 22.014], [7.635, 0.143, 23.112], [2.382, 4.242, 23.54], [7.632, 6.657, 21.533], [0.976, 2.09, 18.142], [4.133, 1.406, 21.53], [7.634, 5.394, 23.113], [0.636, 1.405, 21.528], [9.384, 2.809, 22.014], [2.431, 9.13, 16.735], [5.885, 4.238, 23.543], [8.792, 6.767, 14.542], [4.134, 5.394, 23.115], [7.635, 1.405, 21.529], [2.275, 5.906, 17.455], [0.635, 5.393, 23.112], [9.384, 6.68, 23.487], [0.755, 0.662, 19.412], [4.134, 3.928, 21.726], [4.453, 2.651, 16.735], [9.384, 8.059, 22.018], [3.31, 7.446, 18.614], [4.137, 9.18, 21.723], [9.384, 1.429, 23.482], [0.871, 6.805, 12.788], [2.385, 8.06, 22.017], [5.46, 0.819, 16.918], [0.635, 0.144, 23.11], [3.967, 5.018, 18.064], [4.852, 6.36, 19.445], [3.834, 4.203, 14.448], [5.884, 9.488, 23.548], [8.952, 5.138, 17.51], [9.385, 4.24, 23.541], [0.868, 2.17, 11.736], [5.778, 4.153, 17.55], [5.662, 2.304, 19.974], [7.109, 6.958, 15.567], [5.885, 1.428, 23.481], [7.635, 3.928, 21.724], [5.881, 6.679, 23.489], [7.036, 6.664, 12.077], [9.903, 6.412, 18.276], [1.928, 4.291, 16.19], [8.166, 8.473, 16.752], [6.248, 5.002, 15.787], [1.091, 0.367, 9.83], [0.58, 7.326, 17.239], [9.618, 4.082, 11.626], [3.372, 9.296, 18.284], [8.761, 0.488, 12.79], [0.786, 3.991, 13.661], [2.122, 9.783, 19.464], [3.951, 8.436, 15.449], [5.073, 0.425, 14.72], [6.26, 6.229, 13.643], [5.56, 4.652, 14.147], [8.377, 9.656, 13.979], [1.596, 9.041, 9.599], [0.38, 8.741, 14.997], [3.117, 3.047, 15.668]]}, "structure_after_r2SCAN": {"cell_angstrom": [10.5, 10.5, 29.0], "elements": "Si Si O O O Si O Si Si O O Si O O Si O O O O O O Si O O Si Si Si Si O O O Si O O O O Si O Si O O O O O Si O O O Si O O Si O Si O O Si O O O Si O Si O O O O O Si O Si O Hf O Hf O O O O O O O O O Hf Hf Hf Hf O O O O O O O Hf Hf Hf O O O O O Hf Hf O O O O Hf O Hf O O O Hf O Hf Hf O Hf O O Hf O O O O Hf Hf Hf O Hf O O O O O Hf O Hf O O O Al Al O O O O O O Al Al O O Sc O O Al O Sc O Al", "tags": "11010011101110000100101101000010011000100000001101111100010111110011101111111111112121212122211211222122222122221212212212121221212111212111122211111111111111111111", "positions_angstrom": [[2.292, 6.794, 11.648], [5.704, 7.491, 9.805], [6.332, 1.3, 5.452], [6.077, 3.268, 13.401], [5.314, 8.679, 8.659], [4.929, 1.329, 6.306], [5.412, 2.163, 11.012], [8.276, 4.039, 10.851], [3.463, 0.72, 13.971], [9.841, 3.925, 7.179], [7.823, 2.533, 11.412], [10.518, 3.181, 12.616], [2.126, 5.716, 10.358], [1.359, 10.039, 5.698], [8.41, 9.022, 7.646], [3.289, 8.158, 5.879], [5.456, 6.79, 6.675], [3.36, 6.07, 12.65], [3.045, 9.826, 7.892], [9.927, 9.384, 7.217], [4.539, 6.439, 10.175], [8.284, 3.799, 7.641], [2.965, 2.308, 10.067], [0.571, 5.668, 18.293], [10.483, 0.13, 6.344], [1.089, 9.231, 16.196], [7.74, 1.018, 6.226], [6.879, 6.454, 7.37], [4.402, 2.863, 6.386], [0.426, 1.409, 7.214], [3.552, 1.251, 12.448], [3.821, 6.833, 6.658], [3.861, 0.31, 5.615], [6.914, 0.741, 12.814], [6.248, 8.77, 14.487], [8.003, 7.577, 7.041], [0.567, 2.962, 7.605], [3.082, 6.84, 8.136], [1.37, 1.955, 10.208], [7.867, 2.301, 7.213], [8.279, 9.181, 9.238], [9.19, 0.723, 5.473], [6.716, 6.516, 8.989], [3.444, 5.372, 6.031], [4.472, 10.071, 8.665], [1.948, 3.514, 7.031], [6.342, 7.259, 17.361], [4.141, 10.495, 10.167], [2.856, 9.693, 6.261], [9.5, 10.048, 11.484], [7.339, 5.188, 11.408], [3.379, 5.758, 9.334], [6.23, 7.953, 11.224], [6.929, 10.206, 14.206], [8.104, 3.951, 9.232], [0.556, 2.949, 9.223], [3.469, 4.04, 6.981], [0.396, 10.556, 16.816], [7.447, 10.14, 7.008], [7.253, 0.674, 15.481], [6.446, 2.277, 12.235], [3.14, 9.652, 13.858], [4.177, 1.931, 19.432], [2.697, 2.59, 19.467], [3.98, 4.497, 8.486], [5.157, 0.792, 7.839], [2.626, 8.239, 11.058], [8.679, 7.677, 11.671], [3.994, 1.436, 10.94], [7.414, 4.981, 6.945], [9.197, 8.759, 10.519], [10.542, 8.159, 9.905], [7.416, 8.715, 18.32], [5.007, 9.523, 16.894], [7.958, 2.049, 18.872], [6.211, 5.22, 19.062], [7.229, 10.753, 17.995], [9.526, 3.291, 19.261], [2.883, 6.962, 15.473], [2.555, 1.703, 14.857], [9.116, 2.359, 16.886], [9.581, 2.068, 13.353], [2.471, 9.837, 23.092], [5.835, 8.497, 19.538], [2.469, 3.153, 21.566], [2.204, 5.486, 14.151], [5.969, 8.402, 21.572], [8.944, 0.356, 16.635], [4.219, 6.999, 21.086], [9.465, 0.643, 18.815], [9.471, 9.833, 23.097], [7.719, 9.521, 21.279], [2.469, 1.777, 23.039], [6.753, 2.587, 17.314], [4.46, 0.625, 18.562], [4.221, 0.488, 22.664], [9.963, 8.186, 13.323], [10.308, 3.956, 17.37], [2.47, 7.028, 23.042], [0.72, 9.52, 21.276], [0.722, 7.0, 21.085], [9.115, 8.007, 19.101], [0.719, 4.271, 21.274], [5.97, 3.154, 21.566], [7.721, 0.486, 22.665], [2.467, 4.586, 23.093], [7.718, 7.001, 21.086], [1.261, 2.579, 17.374], [4.218, 1.75, 21.082], [7.72, 5.737, 22.665], [0.722, 1.749, 21.081], [9.47, 3.153, 21.566], [2.654, 9.482, 16.442], [5.971, 4.582, 23.095], [8.921, 6.968, 14.288], [4.219, 5.737, 22.667], [7.721, 1.749, 21.082], [2.251, 6.376, 17.314], [0.72, 5.736, 22.664], [9.47, 7.024, 23.039], [0.952, 1.225, 18.857], [4.22, 4.271, 21.278], [4.221, 2.676, 16.88], [9.47, 8.403, 21.57], [3.288, 7.816, 18.453], [4.223, 9.523, 21.275], [9.47, 1.773, 23.035], [1.016, 6.892, 12.725], [2.471, 8.404, 21.569], [5.541, 0.984, 16.677], [0.721, 0.488, 22.662], [3.886, 5.356, 17.885], [4.993, 6.737, 19.014], [3.781, 4.298, 14.693], [5.969, 9.831, 23.1], [8.896, 5.861, 16.873], [9.47, 4.584, 23.093], [1.001, 2.259, 11.726], [5.576, 4.169, 17.53], [5.588, 2.78, 19.447], [7.419, 6.796, 15.62], [5.971, 1.771, 23.034], [7.72, 4.271, 21.276], [5.967, 7.022, 23.041], [7.127, 6.736, 12.155], [9.879, 6.972, 17.894], [1.651, 4.646, 16.133], [8.393, 8.755, 16.544], [6.25, 5.015, 15.846], [1.167, 0.418, 9.843], [0.7, 7.874, 17.062], [9.741, 4.145, 11.531], [3.512, 9.597, 18.033], [8.825, 0.702, 12.614], [0.849, 4.116, 13.622], [2.139, 10.246, 19.016], [4.169, 8.684, 15.154], [4.983, 0.663, 14.688], [6.376, 6.213, 13.721], [5.512, 4.696, 14.22], [8.575, 9.877, 13.858], [1.692, 9.097, 9.622], [0.578, 9.02, 14.703], [2.763, 3.097, 15.908]]}, "run_times": ["melt and quench of 2 cells with the learned potential PET-MAD, 64 runs (164 atoms): 2,439 to 7,395 s each on 4 vCPUs (AMD EPYC, Intel Xeon).", "r²SCAN relaxation, 128 runs (164 atoms): 96 to 941 s each on 16 vCPUs (AMD EPYC, Intel Xeon).", "HSE06 single point, 4 runs (164 atoms): 360 to 808 s each on 16 vCPUs (AMD EPYC, Intel Xeon)."]}